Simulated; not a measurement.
{"series": "Sharp joins of NiAl and rock-salt TaN", "what_changes": "their faces or their orientation, and with those the strains of the match", "about": "These values are gathered from the members' own records, and the series may have further members that aren't given here. A pair of members is compared in the methods that have both. The methods disagree on it if two put it in opposite orders, each by more than any stated margin, and it's otherwise too close to tell if one is within that margin. Signs are counted likewise. A percentage is null where the mean size is within the margin. Agreement between methods doesn't show that they're right.", "quantities": [{"quantity": "the specific resistance at 300 K, in fΩ m²"}, {"quantity": "the work of adhesion (the least, where several interfaces were parted), in J/m²", "methods_and_checks": ["Plane-wave DFT, at 0 K, with the other methods as single points. Works of adhesion missed our lab check, on 12 similar pairs, nearly all with Cu. Clean cells at 0 K differed from the measurements, most of which were made hot, by 99% of their size on average (10 too high)."], "members": [{"member": "N-terminated rock-salt TaN(111) | NiAl(110)", "note": "11:8 cells of TaN:NiAl, with their closest rows of metal atoms 8° apart and strains of up to 1.8%. At the TaN's face with the upper NiAl, 7 of the outer plane's 11 Ta atoms in a repeat lie 1.8 to 2.0 Å out from their sites, beyond the outer N plane's mean height. So that face is N-terminated only as it was cut. Beneath that N plane, one level of the TaN is crossed by only 12 Ta–N bonds under 2.6 Å, for the crystal's 33. In single points by PBEsol, a form with whole crystals is lower. Its work is counted to the lower of two forms of the bare TaN, rebuilt or as cut, and so needn't be that of a quick cleavage. No cut within the TaN was tried, though one through its thinned Ta plane may well be weaker.", "r²SCAN": 1.29, "PBEsol": 0.98, "RPBE": 0.95}, {"member": "Ta-terminated rock-salt TaN(111) | NiAl(110)", "note": "11:8 cells of TaN:NiAl, with their closest rows of metal atoms 8° apart and strains of up to 1.8%. These values are for the TaN's ideal Ta face. The lowest form that we found with N moved out from beneath such a face (2 N, where each plane has 11 sites) is 0.15 J/m² lower in r²SCAN (4% of that interface's work). Parting that form where it has such N takes 3.30 J/m² in r²SCAN, counted to bare TaN that keeps the moved N, and not to the ideal bare face, which mostly lies higher.", "r²SCAN": 4.06, "PBEsol": 4.19, "RPBE": 3.44}], "agreement": {"margin": 0.05, "all methods": {"on_each_member's_sign": {"agree": 2, "disagree": 0}, "on_each_pair's_order": {"agree": 1, "disagree": 0}}, "PBEsol against r²SCAN": {"on_each_member's_sign": {"agree": 2, "disagree": 0}, "on_each_pair's_order": {"agree": 1, "disagree": 0}, "mean_difference": -0.09, "mean_absolute_difference_as_percent_of_the_mean_size": 8.2, "mean_absolute_difference_in_changes_between_members_as_percent_of_their_mean_size": 15.9}, "RPBE against r²SCAN": {"on_each_member's_sign": {"agree": 2, "disagree": 0}, "on_each_pair's_order": {"agree": 1, "disagree": 0}, "mean_difference": -0.48, "mean_absolute_difference_as_percent_of_the_mean_size": 17.9, "mean_absolute_difference_in_changes_between_members_as_percent_of_their_mean_size": 10.1}}}]}